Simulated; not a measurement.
{"material": "AlN with Hf on 6.25% of the cation sites and compensating vacancies on 2.08% of the cation sites, as a (0001) film at -3% biaxial strain", "series": ["AlN with 3 Hf on cation sites and 1 cation vacancy, in a cell of 48 formula units, as a film: the strain changes", "AlN with 3 X on cation sites and 1 cation vacancy, in a cell of 48 formula units, as a film at -3% strain: the element X changes"], "method": "Plane-wave PAW DFT in our DFT code, with static nuclei, in a neutral periodic cell of 48 formula units, Al44Hf3N48. Structures were searched with the learned potential PET-MAD, which also proposed the steps, and relaxed on r²SCAN+rVV10's forces at the k-point (¼, ¼, ¼). Values in r²SCAN, PBEsol and LDA are each relaxed again in that functional, on its own lattice, and HSE06's are single points on the r²SCAN+rVV10 structures. Energies, gaps and charges are taken on four k-points that include Γ, after a search for lower electronic states, which also tries spin in the main method, and in the others if the gap is narrow. A gap is between the last filled and the first empty level there, a defect's included. The smooth cutoff is centred at 570 eV, or 510 eV in HSE06. The film is a bulk cell with no surfaces, whose plane is held at this strain from the same composition's stress-free wurtzite phase (positive is tensile). Its height is free. The cations are in one fixed quasi-random arrangement. Coordinations are Hoppe's effective ones, with their weighted bond lengths. The dopants' and vacancies' sites aren't searched again in the reversed state, so it can differ in energy. Uniform reversal is a climbing elastic band on which the columns of atoms along c are held in step. The atoms are otherwise free. A barrier is its top over the starting state. That top wasn't tested for a second unstable direction, so a lower way may lie beside it. The polarisation is half the charge that a reversal moves along c, by Berry phases. Those phases, and the images' and the reversed state's energies, are at (¼, ¼, ¼). The steepest slope is the field along c at which the band's own path would run downhill throughout. Nothing is relaxed in a field, so it only estimates the intrinsic coercive field. Real films switch by nuclei and moving walls, at lower fields. The free path holds no atoms, and its barrier depends on the cell's size. It was searched with PET-MAD, on which its way between the saddles rests. The other methods have only the saddle that is highest in the main one.", "known_errors": ["The checks against measurements give mean differences, for r²SCAN+rVV10 unless another method is named. Our marks were set beforehand. A value's is in brackets, and changes between compositions or stresses have to be within 50% of their size, with 80% going the right way.", "The polarisation, against the remanent one of AlScN, AlBN, AlYN, AlGdN, GaScN and ZnMgO films: 7% off on 15 values (mark 10%); the changes are 37% off; 6 of 6 go the right way. This met our marks.", "The steepest slope of a uniform reversal's energy against its polarisation, in stress-free cells, against alloy films' coercive fields: 4.0 times as large on 9 values (mark 50%). This missed our marks. In clamped AlScN it's 6 times. Films switch by nuclei and moving walls.", "That slope's relative changes, against those of coercive fields: the changes are 39% off; 12 of 14 go the right way. This met our marks.", "Barriers have no measured values. Other dopants weren't checked, nor the effects of vacancies.", "VASP's r²SCAN+rVV10 differs by 1% on 6 barriers (of 228 meV per formula unit on average).", "In undoped crystals, on 24 barriers (of 409 meV per formula unit on average), the differences from the RPA are 3% for r²SCAN+rVV10, 4% for r²SCAN, 8% for PBEsol, 4% for LDA and 2% for HSE06.", "The free path is searched twice, the second time harder, and the lower sound one is kept. ", "Our DFT code warns that the Berry phases' mesh is coarse, but 2×2×4 k-points changed 7 polarisations by 0.2% at most.", "Another quasi-random arrangement of the dopants changed 12 uniform barriers by 4% on average, and 19 meV per formula unit at most."], "starting_state": {"r²SCAN+rVV10": {"a_A": 3.044, "c_A": 5.088, "c_over_a": 1.671, "mean_u": 0.3768, "least_and_most_buckling_of_a_column_A": [0.13, 0.7], "volume_per_cation_site_A3": 20.42, "by_element": {"Al": {"coordination": 4.0, "bond_A": 1.865, "bader_charge_e": 2.5}, "Hf": {"coordination": 4.1, "bond_A": 2.024, "bader_charge_e": 2.32}, "N": {"coordination": 3.9, "bond_A": 1.871, "bader_charge_e": -2.44}}, "mean_stress_in_the_plane_GPa": -14.7}, "gap_eV": {"r²SCAN+rVV10": 3.14, "HSE06": 3.93}}, "uniform_reversal": {"by the layered hexagonal structure": {"motion": "Each buckled layer flattens, and buckles the other way.", "barrier_meV_per_formula_unit": {"r²SCAN+rVV10": 580.8, "r²SCAN": 580.0, "PBEsol": 541.6, "LDA": 559.1, "HSE06": 575.3}, "polarisation_uC_per_cm2": {"r²SCAN+rVV10": 143.1, "r²SCAN": 142.7, "PBEsol": 142.3, "LDA": 144.8}, "steepest_slope_as_a_field_there_and_back_MV_per_cm": {"r²SCAN+rVV10": [44.6, 44.7], "r²SCAN": [44.8, 44.8], "PBEsol": [41.5, 41.5], "LDA": [43.0, 43.0]}, "reversed_state's_energy_meV_per_formula_unit": {"r²SCAN+rVV10": 3.6, "r²SCAN": 3.6, "PBEsol": 3.4, "LDA": 3.5}, "r²SCAN+rVV10": {"anions'_mean_travel_against_the_cations_A": 1.262, "effective_charge_of_an_anion_over_that_travel_e": -2.89, "images": {"charge_switched_uC_per_cm2": [0.0, 5.7, 17.1, 37.4, 66.5, 102.9, 143.3, 182.9, 219.2, 249.1, 269.7, 280.7, 286.3], "energy_meV_per_formula_unit": [0.0, 18.7, 73.7, 178.4, 341.7, 509.4, 580.8, 512.1, 347.1, 179.3, 73.4, 21.6, 3.6], "largest_force_left_eV_per_A": 0.05}}, "top": {"r²SCAN+rVV10": {"a_A": 3.044, "c_A": 4.699, "c_over_a": 1.543, "mean_u": 0.4998, "least_and_most_buckling_of_a_column_A": [0.0, 0.01], "volume_per_cation_site_A3": 18.86, "by_element": {"Al": {"coordination": 3.2, "bond_A": 1.765, "bader_charge_e": 2.52}, "Hf": {"coordination": 4.1, "bond_A": 1.975, "bader_charge_e": 2.33}, "N": {"coordination": 3.1, "bond_A": 1.772, "bader_charge_e": -2.46}}, "mean_stress_in_the_plane_GPa": -50.5}, "gap_eV": {"r²SCAN+rVV10": 3.3, "HSE06": 4.03}}}}, "lowest_free_path_found": {"search": "PET-MAD relaxed 10 paths, towards 1 reversed state. The one that was kept, by its r²SCAN+rVV10 top, began as the route by the layered hexagonal structure, taken by single columns. It has 23 high summits in PET-MAD, of which r²SCAN+rVV10 refined 1.", "barrier_meV_per_formula_unit": {"r²SCAN+rVV10": 83.8, "r²SCAN": 79.7, "PBEsol": 82.8, "LDA": 86.4, "HSE06": 79.9}, "r²SCAN+rVV10": {"barrier_eV_per_cell": 4.02, "barrier_over_the_lowest_uniform_one": 0.14, "columns_at_the_top": {"under a fifth of the way": 10, "on their way": 2, "over four fifths of the way": 12}}, "top": {"r²SCAN+rVV10": {"a_A": 3.044, "c_A": 5.194, "c_over_a": 1.706, "mean_u": 0.5121, "least_and_most_buckling_of_a_column_A": [-0.75, 0.75], "volume_per_cation_site_A3": 20.84, "by_element": {"Al": {"coordination": 3.9, "bond_A": 1.858, "bader_charge_e": 2.5}, "Hf": {"coordination": 4.2, "bond_A": 2.031, "bader_charge_e": 2.34}, "N": {"coordination": 3.8, "bond_A": 1.865, "bader_charge_e": -2.44}}, "mean_stress_in_the_plane_GPa": -14.7}, "gap_eV": {"r²SCAN+rVV10": 2.65, "HSE06": 3.47}}}, "changes": {"from": "AlN with Hf on 6.25% of the cation sites and compensating vacancies on 2.08% of the cation sites, as a (0001) film at 0% biaxial strain", "the barrier to uniform reversal by the layered hexagonal structure, in meV per formula unit": {"r²SCAN+rVV10": 228.0, "r²SCAN": 221.7, "PBEsol": 224.8, "LDA": 235.9, "HSE06": 224.3, "methods_agree_on_the_sign": "yes"}, "the barrier on the lowest free path found, in meV per formula unit": {"r²SCAN+rVV10": 3.2, "r²SCAN": 2.5, "PBEsol": 4.3, "LDA": 4.7, "HSE06": 2.2, "methods_agree_on_the_sign": "yes"}, "the polarisation that reverses by the layered hexagonal structure, in μC/cm²": {"r²SCAN+rVV10": 14.8, "r²SCAN": 14.5, "PBEsol": 15.2, "LDA": 15.7, "methods_agree_on_the_sign": "yes"}}, "r²SCAN+rVV10_structure_at_the_top_by_the_layered_hexagonal_structure": {"cell_A": [[9.133, 0.0, 0.0], [0.0, 10.546, 0.0], [0.0, 0.0, 9.397]], "fractional_positions": {"Al": "0.9966 0.9997 0.9688; 0.1656 0.2535 0.9777; 0.0025 0.1668 0.2143; 0.1645 0.4207 0.2185; 0.9957 0.9998 0.4680; 0.1652 0.2556 0.4586; 0.0027 0.1685 0.7222; 0.1612 0.4158 0.7180; 0.9982 0.5013 0.9661; 0.1627 0.7466 0.9630; 0.9987 0.6674 0.2185; 0.1642 0.9124 0.2036; 0.9964 0.5003 0.4714; 0.1620 0.7433 0.4752; 0.9961 0.6645 0.7198; 0.1626 0.9167 0.7326; 0.3341 0.9976 0.9691; 0.5034 0.2522 0.9821; 0.3312 0.1671 0.2030; 0.5008 0.4164 0.2183; 0.5059 0.2549 0.4523; 0.3298 0.1631 0.7347; 0.3338 0.5042 0.9812; 0.5076 0.7428 0.9259; 0.3321 0.6710 0.2170; 0.5012 0.9183 0.2009; 0.3341 0.5051 0.4559; 0.5113 0.7403 0.5198; 0.3272 0.6728 0.7230; 0.5018 0.9159 0.7337; 0.6700 0.9982 0.9609; 0.8341 0.2510 0.9717; 0.6694 0.1655 0.2120; 0.8348 0.4138 0.2173; 0.6709 0.9984 0.4758; 0.8340 0.2484 0.4648; 0.6713 0.1632 0.7238; 0.8360 0.4135 0.7201; 0.6716 0.5093 0.9316; 0.8239 0.7460 0.9228; 0.8352 0.9197 0.2182; 0.6743 0.5079 0.5061; 0.8247 0.7471 0.5152; 0.8364 0.9171 0.7197", "Hf": "0.3359 0.9976 0.4659; 0.4946 0.4162 0.7175; 0.6672 0.6681 0.2204", "N": "0.0021 0.0021 0.2137; 0.1674 0.2529 0.2133; 0.0032 0.1667 0.4670; 0.1662 0.4214 0.4573; 0.0017 0.0038 0.7230; 0.1694 0.2514 0.7229; 0.0012 0.1674 0.9695; 0.1676 0.4198 0.9792; 0.9969 0.5014 0.2176; 0.1646 0.7470 0.2135; 0.9933 0.6654 0.4792; 0.1528 0.9079 0.4643; 0.9993 0.4977 0.7200; 0.1604 0.7527 0.7246; 0.9937 0.6670 0.9590; 0.1665 0.9165 0.9717; 0.3321 0.0005 0.2219; 0.4992 0.2497 0.2114; 0.3355 0.1824 0.4636; 0.5034 0.4212 0.4790; 0.3307 0.9978 0.7126; 0.5003 0.2327 0.7231; 0.3339 0.1659 0.9739; 0.5013 0.4196 0.9567; 0.3360 0.5021 0.2200; 0.4859 0.7599 0.2202; 0.3361 0.6710 0.4752; 0.5153 0.9045 0.4766; 0.3142 0.5093 0.7172; 0.4999 0.7479 0.7235; 0.3348 0.6696 0.9644; 0.5002 0.9144 0.9571; 0.6667 0.9996 0.2127; 0.8364 0.2479 0.2185; 0.6665 0.1648 0.4609; 0.8322 0.4140 0.4747; 0.6684 0.9991 0.7238; 0.8346 0.2471 0.7179; 0.6679 0.1658 0.9748; 0.8317 0.4166 0.9627; 0.6676 0.4839 0.2184; 0.8475 0.7598 0.2194; 0.6685 0.6654 0.4514; 0.8340 0.9142 0.4774; 0.6781 0.5094 0.7195; 0.8295 0.7501 0.7185; 0.6665 0.6674 0.9892; 0.8339 0.9127 0.9603"}}, "run_times": ["one route's r²SCAN+rVV10 relaxations and elastic bands in our DFT code, with starts and steps from PET-MAD (95 atoms): 589 s on 8 vCPUs (AMD EPYC 9755).", "a search for paths with PET-MAD, and its r²SCAN+rVV10 saddles in our DFT code, 2 runs (95 atoms): 2,579 to 6,860 s each on 16 vCPUs (AMD EPYC 9755, Intel Xeon 6975P-C).", "r²SCAN+rVV10 single points in our DFT code, with a search for lower electronic states and Bader charges (95 atoms): 474 s on 8 vCPUs (AMD EPYC 9755).", "the phases, bands and saddle relaxed again in r²SCAN, in our DFT code, with steps from PET-MAD (95 atoms): 594 s on 8 vCPUs (AMD EPYC 9755).", "r²SCAN single points in our DFT code, with a search for lower electronic states (95 atoms): 187 s on 8 vCPUs (AMD EPYC 9755).", "the phases, bands and saddle relaxed again in PBEsol, in our DFT code, with steps from PET-MAD (95 atoms): 323 s on 8 vCPUs (AMD EPYC 9755).", "PBEsol single points in our DFT code, with a search for lower electronic states (95 atoms): 63 s on 8 vCPUs (AMD EPYC 9755).", "the phases, bands and saddle relaxed again in LDA, in our DFT code, with steps from PET-MAD (95 atoms): 377 s on 8 vCPUs (AMD EPYC 9755).", "LDA single points in our DFT code, with a search for lower electronic states (95 atoms): 37 s on 8 vCPUs (AMD EPYC 9755).", "HSE06 single points in our DFT code, with a search for lower electronic states (95 atoms): 24 s on one H100.", "r²SCAN+rVV10 single points in our DFT code, with a search for lower electronic states and Berry phases (95 atoms): 364 s on 8 vCPUs (AMD EPYC 9755).", "r²SCAN single points in our DFT code, with a search for lower electronic states and Berry phases (95 atoms): 334 s on 8 vCPUs (AMD EPYC 9755).", "PBEsol single points in our DFT code, with a search for lower electronic states and Berry phases (95 atoms): 80 s on 8 vCPUs (AMD EPYC 9755).", "LDA single points in our DFT code, with a search for lower electronic states and Berry phases (95 atoms): 75 s on 8 vCPUs (AMD EPYC 9755)."]}